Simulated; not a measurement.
{"material": "amorphous SiO₂/largely crystalline HfO₂ with an oxide layer of 50% B and 50% Ca, at 10.9×10¹⁴ cations/cm²", "family": "thinner and thicker dipole layers between amorphous silica and largely crystalline hafnia", "design": {"dopant": "B", "codopant": "Ca", "share": 50, "cations": 12}, "added_cations_1e14_per_cm2": {"B": 5.44, "Ca": 5.44}, "method": "Learned potentials made this structure. NEP89 quenched the two films, and PET-MAD relaxed them, and then, with every mass set to 25 u, melted the middle of the stack at 5000 K, held it at 3200 K for 4.5 ps, cooled it to 1400 K in 9 ps and then to 100 K, and relaxed it. r²SCAN at 500 eV (PAW, Γ point, dipole correction) then relaxed it for up to 12 steps, towards 0.12 eV/Å. Atoms tagged 0 stayed where the potentials put them, and those tagged 2 moved as one body. The undoped stacks' and crystalline oxides' values were calculated beforehand in the DFT code, with the same PAW files. A threshold shift is the vacuum step of a blank, which is the same stack with a layer of HfO₂, less this stack's. The blank's layer has as many cations as this one. What HSE06 adds to the blank is taken from a blank with eight. No cell was tested for whether bonds still join the silica to the hafnia.", "check_against_measurements": "At this dose the method failed its check. With La, Al and Y, mean shifts from the blank were 0.37 V off, where predicting no shift gives 0.29, though the three came out in the measured order. From the stack with no layer, which wasn't the check's zero, they were 0.20 V off. The measured values were interpolated or scaled from other doses, and the other elements and quantities are unchecked at this one. No measured shift was compared for B. No measured shift was compared for Ca.", "limits": "There is no silicon channel, gate metal or fixed charge, and the layer was put at the interface by hand. The potentials have no explicit long-range electrostatics. PET-MAD's energies favour large dipoles more than r²SCAN's do, so it probably exaggerates differences between layers. The slab's free faces can set its gap. The melt's height is fixed by an assumed volume for each oxide, which the added thickness mostly repeats.", "note": "This is one small glass. Its step scatters from glass to glass by 0.6 to 1.2 V, depending on the layer, so only the mean of many is a prediction. A state's shares are as the DFT code divides it among the atoms, and another division would give other shares.", "zero_of_the_shifts": "The blank only adds HfO₂ to HfO₂, which should shift nothing, yet its vacuum step lies 0.41 ± 0.05 V from that of the stack with no layer, for an unknown cause. So the zero of these shifts is unsure by about that much, and those from the blank were mostly more negative than the measured ones.", "threshold_shift_of_all_cells_V": {"mean": -0.853, "standard_error": 0.074, "cells": 128, "mean_from_the_stack_with_no_layer": -0.443}, "r2SCAN": {"vacuum_step_hafnia_less_silica_eV": -0.438, "slab_gap_eV": 4.16, "highest_filled_state_shares": {"O": 0.93, "Si": 0.01, "Hf": 0.03, "Ca": 0.02, "B": 0.01}, "lowest_empty_state_shares": {"O": 0.66, "Si": 0.26, "Hf": 0.02, "Ca": 0.05, "B": 0.01}, "threshold_shift_V": -1.607, "largest_force_left_eV_per_angstrom": 2.328, "dopants": {"B": {"effective_coordination_number": 3.23, "oxygen_bond_angstrom": 1.402, "share_of_its_oxygens_on_Si": 0.31, "share_of_its_oxygens_on_Hf": 0.25}, "Ca": {"effective_coordination_number": 4.78, "oxygen_bond_angstrom": 2.331, "share_of_its_oxygens_on_Si": 0.4, "share_of_its_oxygens_on_Hf": 0.44}}, "Si_O_Si_bridges": 43, "oxygens_on_one_Si": 10, "O_O_bonds": 0}, "structure_from_the_learned_potentials": {"cell_angstrom": [10.5, 10.5, 30.0], "elements": "O O O O Si O O Si O O O Si O O Si O O Si O O O O O O O O O O Si O Si O Si O O Si O Si O O O O Si O Si O O Si O O Si Si Si O O Si O O O O O Si Si O Si Si O Si Si Si O O O O O O O O O O Hf Hf Hf Hf Hf O Hf O O Hf Hf O O O O O O O O Hf O O O Hf Hf O Hf O O Hf Hf O Hf O O Hf O O O O O O Hf O O Hf Hf Hf O O Hf Hf Hf O Hf O O O O O O O O O Ca B O O O Ca O B O Ca O O O O B B O Ca Ca O B B Ca O O O O", "tags": "010000101011000010001100101101100111011101101010101010001111111000110110212121212221211122121222221122121221111222212111122112112111222211111221111111111111111111111111111", "positions_angstrom": [[1.927, 1.31, 7.876], [8.045, 7.528, 15.58], [3.949, 4.829, 6.105], [0.362, 1.265, 5.755], [1.901, 1.433, 6.243], [4.692, 8.739, 5.621], [7.099, 6.125, 12.636], [2.369, 4.428, 6.235], [1.734, 0.888, 12.254], [0.579, 6.617, 7.679], [8.935, 3.678, 17.259], [7.133, 4.623, 12.049], [9.398, 4.539, 7.456], [5.057, 4.369, 8.305], [8.849, 8.543, 6.3], [2.846, 0.21, 5.729], [0.957, 8.761, 12.363], [0.757, 1.27, 8.992], [10.086, 7.746, 5.579], [2.122, 8.178, 6.1], [9.776, 1.332, 11.532], [8.732, 4.381, 11.743], [7.41, 8.107, 5.668], [7.438, 3.297, 8.681], [5.248, 2.474, 9.999], [5.612, 6.641, 6.914], [4.709, 7.991, 9.879], [2.491, 7.0, 11.084], [5.364, 5.053, 6.875], [0.671, 3.567, 12.149], [5.067, 2.558, 13.234], [6.166, 9.104, 7.739], [8.04, 3.655, 7.204], [3.815, 3.431, 12.904], [0.07, 4.902, 9.808], [9.806, 8.949, 9.247], [9.86, 1.13, 8.188], [2.181, 9.875, 12.7], [5.222, 1.162, 12.278], [1.176, 2.269, 10.122], [2.357, 2.89, 5.681], [8.729, 9.548, 10.318], [6.954, 6.217, 15.695], [6.804, 4.389, 6.393], [0.726, 1.991, 11.658], [1.598, 4.3, 7.69], [3.459, 9.258, 11.886], [5.981, 8.136, 6.431], [7.348, 1.132, 10.854], [1.528, 5.65, 5.48], [5.748, 1.142, 10.733], [9.491, 1.085, 6.601], [6.045, 3.727, 9.403], [8.904, 10.156, 6.149], [3.611, 9.394, 7.927], [0.962, 7.053, 6.161], [6.484, 3.423, 12.954], [0.24, 6.174, 12.097], [10.496, 7.699, 10.061], [0.586, 10.052, 9.34], [6.381, 4.72, 10.615], [8.561, 0.25, 11.45], [3.957, 7.803, 11.305], [8.875, 8.168, 7.875], [4.966, 9.235, 8.818], [0.256, 5.11, 8.194], [6.379, 8.315, 13.117], [10.252, 4.734, 11.402], [3.306, 9.262, 6.327], [0.952, 7.473, 11.335], [5.218, 10.454, 9.816], [8.444, 2.309, 6.38], [2.404, 6.749, 24.458], [4.167, 8.487, 18.669], [2.4, 1.5, 24.461], [9.194, 9.218, 16.907], [5.902, 9.189, 24.517], [1.664, 3.033, 15.64], [4.149, 1.539, 22.507], [4.918, 9.652, 15.866], [9.403, 5.378, 22.986], [4.152, 2.793, 24.091], [0.653, 8.041, 24.088], [9.509, 4.512, 19.048], [7.651, 8.042, 24.088], [2.318, 0.421, 20.701], [0.672, 7.102, 20.441], [0.44, 0.379, 18.864], [7.651, 1.542, 22.506], [0.652, 2.791, 24.089], [0.629, 1.752, 20.382], [2.403, 9.19, 24.52], [5.798, 6.485, 14.558], [0.654, 4.263, 22.7], [0.648, 1.541, 22.505], [2.403, 3.941, 24.518], [9.401, 6.746, 24.459], [7.65, 6.792, 22.504], [4.999, 1.756, 14.673], [4.099, 7.036, 20.339], [5.9, 6.748, 24.458], [9.402, 3.937, 24.512], [1.708, 6.922, 16.772], [2.405, 0.128, 22.992], [9.256, 9.546, 18.979], [5.902, 1.5, 24.461], [5.902, 5.378, 22.988], [9.396, 0.381, 20.867], [9.583, 5.614, 20.862], [7.55, 6.944, 20.368], [4.215, 1.917, 20.305], [7.652, 9.515, 22.701], [5.902, 0.128, 22.991], [9.403, 9.186, 24.512], [5.903, 3.94, 24.515], [7.627, 1.652, 20.443], [4.15, 6.79, 22.502], [0.734, 8.248, 18.537], [7.486, 8.362, 18.843], [3.906, 3.169, 18.711], [5.821, 5.727, 20.805], [4.152, 4.263, 22.701], [4.152, 8.04, 24.088], [5.934, 0.359, 20.894], [9.415, 8.147, 20.456], [7.653, 2.793, 24.089], [2.458, 9.776, 18.986], [3.605, 0.482, 15.619], [4.152, 9.513, 22.702], [2.336, 5.66, 20.871], [2.428, 4.355, 19.255], [5.872, 9.599, 19.263], [9.404, 0.128, 22.989], [0.656, 9.514, 22.702], [2.403, 5.378, 22.988], [7.652, 4.264, 22.7], [2.391, 2.942, 20.738], [7.817, 5.506, 19.016], [6.063, 2.834, 20.172], [0.68, 5.845, 18.718], [2.347, 0.216, 17.106], [9.403, 1.496, 24.461], [0.651, 6.789, 22.504], [2.378, 8.238, 20.509], [5.757, 4.6, 18.654], [9.025, 7.924, 16.55], [5.803, 8.206, 20.675], [7.622, 0.4, 18.853], [0.784, 3.174, 18.758], [8.529, 7.897, 13.168], [4.678, 6.799, 12.359], [0.766, 3.946, 15.295], [1.044, 5.295, 15.038], [6.33, 10.236, 14.07], [9.814, 6.903, 17.036], [3.795, 5.832, 18.758], [2.533, 10.061, 14.241], [9.902, 3.607, 15.144], [0.602, 7.048, 17.676], [1.87, 6.305, 15.546], [6.087, 6.166, 17.016], [4.264, 7.432, 16.524], [2.858, 5.302, 13.094], [7.903, 4.9, 15.432], [8.888, 4.105, 15.964], [5.948, 6.995, 13.187], [0.476, 1.712, 16.966], [9.233, 2.893, 20.216], [2.908, 6.701, 14.812], [4.256, 0.439, 18.957], [8.348, 10.129, 12.9]]}, "structure_after_r2SCAN": {"cell_angstrom": [10.5, 10.5, 30.0], "elements": "O O O O Si O O Si O O O Si O O Si O O Si O O O O O O O O O O Si O Si O Si O O Si O Si O O O O Si O Si O O Si O O Si Si Si O O Si O O O O O Si Si O Si Si O Si Si Si O O O O O O O O O O Hf Hf Hf Hf Hf O Hf O O Hf Hf O O O O O O O O Hf O O O Hf Hf O Hf O O Hf Hf O Hf O O Hf O O O O O O Hf O O Hf Hf Hf O O Hf Hf Hf O Hf O O O O O O O O O Ca B O O O Ca O B O Ca O O O O B B O Ca Ca O B B Ca O O O O", "tags": "010000101011000010001100101101100111011101101010101010001111111000110110212121212221211122121222221122121221111222212111122112112111222211111221111111111111111111111111111", "positions_angstrom": [[1.927, 1.31, 7.876], [7.304, 8.288, 15.155], [3.949, 4.829, 6.105], [0.362, 1.265, 5.755], [1.901, 1.433, 6.243], [4.692, 8.739, 5.621], [6.731, 6.23, 12.55], [2.369, 4.428, 6.235], [1.598, 0.898, 12.436], [0.579, 6.617, 7.679], [7.87, 4.179, 16.995], [6.992, 4.737, 12.041], [9.398, 4.539, 7.456], [5.057, 4.369, 8.305], [8.849, 8.543, 6.3], [2.846, 0.21, 5.729], [0.98, 8.762, 12.458], [0.757, 1.27, 8.992], [10.086, 7.746, 5.579], [2.122, 8.178, 6.1], [9.724, 1.34, 11.438], [8.641, 4.646, 11.817], [7.41, 8.107, 5.668], [7.438, 3.297, 8.681], [5.167, 2.48, 9.952], [5.612, 6.641, 6.914], [4.701, 7.968, 9.786], [2.292, 7.241, 10.654], [5.364, 5.053, 6.875], [0.523, 3.548, 12.102], [4.976, 2.633, 13.152], [6.166, 9.104, 7.739], [8.04, 3.655, 7.204], [3.71, 3.426, 12.699], [0.0, 4.886, 9.789], [9.699, 8.983, 9.259], [9.86, 1.13, 8.188], [2.219, 9.892, 12.736], [5.196, 1.21, 12.271], [1.241, 2.181, 10.164], [2.357, 2.89, 5.681], [8.566, 9.672, 10.21], [6.366, 6.889, 15.447], [6.804, 4.389, 6.393], [0.675, 1.968, 11.67], [1.598, 4.3, 7.69], [3.333, 9.377, 11.664], [5.981, 8.136, 6.431], [7.282, 1.298, 10.78], [1.528, 5.65, 5.48], [5.681, 1.174, 10.719], [9.491, 1.085, 6.601], [6.027, 3.703, 9.388], [8.904, 10.156, 6.149], [3.611, 9.394, 7.927], [0.962, 7.053, 6.161], [6.391, 3.517, 12.946], [0.361, 6.136, 12.062], [10.18, 7.75, 10.242], [0.528, 10.015, 9.335], [6.361, 4.722, 10.562], [8.438, 0.353, 11.364], [3.752, 7.886, 11.097], [8.875, 8.168, 7.875], [4.966, 9.235, 8.818], [0.256, 5.11, 8.194], [6.007, 8.481, 12.638], [10.181, 4.779, 11.385], [3.306, 9.262, 6.327], [0.866, 7.552, 11.338], [5.228, 10.452, 9.809], [8.444, 2.309, 6.38], [1.672, 7.43, 23.869], [3.31, 9.149, 18.157], [1.668, 2.181, 23.872], [8.47, 10.066, 16.315], [5.17, 9.87, 23.928], [1.028, 4.013, 15.008], [3.417, 2.221, 21.918], [4.868, 10.086, 16.243], [8.671, 6.059, 22.398], [3.421, 3.474, 23.502], [-0.078, 8.723, 23.5], [8.796, 5.188, 18.569], [6.919, 8.723, 23.499], [1.708, 1.112, 20.074], [-0.068, 7.786, 19.899], [-0.234, 1.127, 18.281], [6.92, 2.223, 21.917], [-0.079, 3.473, 23.5], [-0.097, 2.472, 19.797], [1.671, 9.871, 23.931], [5.234, 6.929, 14.295], [-0.078, 4.944, 22.112], [-0.084, 2.222, 21.916], [1.671, 4.622, 23.929], [8.669, 7.427, 23.87], [6.918, 7.473, 21.915], [4.828, 1.958, 14.644], [3.357, 7.721, 19.774], [5.169, 7.43, 23.87], [8.671, 4.619, 23.923], [0.902, 7.85, 16.207], [1.673, 0.809, 22.403], [8.54, 10.275, 18.475], [5.17, 2.181, 23.872], [5.17, 6.06, 22.399], [8.669, 1.036, 20.254], [8.955, 6.25, 20.309], [6.791, 7.692, 19.801], [3.493, 2.519, 19.665], [6.92, 10.196, 22.112], [5.17, 0.81, 22.402], [8.671, 9.867, 23.923], [5.171, 4.621, 23.926], [6.873, 2.322, 19.854], [3.418, 7.471, 21.913], [-0.024, 9.027, 18.052], [6.854, 9.068, 18.247], [3.184, 3.839, 18.13], [5.062, 6.413, 20.237], [3.42, 4.944, 22.112], [3.42, 8.722, 23.5], [5.14, 1.03, 20.225], [8.674, 8.829, 19.937], [6.921, 3.474, 23.5], [1.673, 10.393, 18.433], [3.504, 0.808, 15.725], [3.42, 10.194, 22.113], [1.619, 6.33, 20.283], [1.707, 5.026, 18.68], [5.172, 10.259, 18.464], [8.672, 0.809, 22.4], [-0.076, 10.196, 22.113], [1.671, 6.059, 22.399], [6.92, 4.946, 22.111], [1.656, 3.609, 20.138], [7.13, 6.202, 18.57], [5.321, 3.501, 19.631], [-0.046, 6.596, 18.124], [1.625, 0.69, 16.454], [8.671, 2.177, 23.872], [-0.08, 7.47, 21.915], [1.619, 8.921, 20.007], [5.09, 5.229, 18.185], [8.294, 8.753, 16.083], [5.067, 8.883, 19.951], [6.904, 1.107, 18.254], [0.059, 3.896, 18.118], [8.143, 7.988, 12.647], [4.314, 6.81, 12.146], [-0.06, 4.738, 14.969], [-0.092, 6.104, 14.919], [6.219, 10.17, 14.099], [9.017, 7.737, 16.631], [3.07, 6.508, 18.154], [2.93, 10.083, 14.176], [9.203, 4.103, 15.075], [-0.161, 7.836, 17.175], [1.048, 6.889, 15.214], [5.48, 6.931, 16.748], [3.508, 7.851, 16.198], [2.46, 5.04, 13.237], [7.38, 5.631, 15.181], [8.104, 4.648, 15.767], [5.516, 7.179, 12.899], [-0.01, 2.297, 16.322], [8.552, 3.556, 19.742], [2.285, 6.694, 14.636], [3.587, 1.186, 18.064], [8.152, 10.215, 12.789]]}, "run_times": ["melt and quench of 2 cells with the learned potential PET-MAD, 64 runs (171 atoms): 2,069 to 6,524 s each on 4 vCPUs (AMD EPYC, Intel Xeon).", "r²SCAN relaxation, 128 runs (171 atoms): 123 to 849 s each on 16 vCPUs (AMD EPYC, Intel Xeon).", "HSE06 single point, 4 runs (171 atoms): 473 to 707 s each on 16 vCPUs (AMD EPYC)."]}